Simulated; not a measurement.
{"material": "amorphous Hf₄₇Si₃₁Zr₂₂ oxide", "nominal_atomic_percent": {"Hf": 15.67, "O": 66.67, "Si": 10.33, "Zr": 7.33}, "how_its_cells_were_made": "The learned potential PET-MAD-S 1.6 cooled 6 melts of about 100 atoms (starting temperature 4000 to 4500 K) at 87 to 99 K/ps, with its pressure corrected to DFT's, to 45% of their starting temperature, and then to 300 K in a few ps. VASP, in r²SCAN+rVV10 without spin, then relaxed each glass's atoms and volume at 0 K. Springs kept the hot anions from pairing. So fast a quench leaves more disorder than a real glass has, and the composition may really crystallise or unmix.", "cell": "Number 6 of 6. One cell's values scatter about the glass's.", "atoms_in_the_cell": {"Hf": 16, "O": 68, "Si": 11, "Zr": 7}, "structure": {"method": "A learned potential's quench, last relaxed in r²SCAN+rVV10 by our DFT code.", "cubic_cell_side_angstrom": 11.016, "positions_angstrom": {"Hf": [[9.31, 1.94, 3.13], [5.35, 9.62, 2.15], [0.09, 10.4, 5.64], [10.02, 8.12, 0.19], [10.89, 4.63, 4.75], [4.25, 0.04, 10.3], [1.8, 0.31, 1.74], [3.86, 0.36, 4.49], [2.42, 8.37, 10.96], [8.42, 5.01, 2.21], [9.47, 5.09, 10.22], [5.99, 4.5, 10.34], [6.37, 1.67, 8.3], [1.1, 10.81, 8.93], [9.9, 2.03, 7.92], [3.1, 3.33, 1.42]], "O": [[1.47, 0.2, 4.31], [9.37, 3.78, 0.8], [0.17, 2.55, 4.71], [5.68, 7.74, 2.23], [7.59, 7.93, 4.68], [0.33, 5.45, 9.17], [5.51, 0.02, 8.85], [10.14, 7.31, 7.2], [2.73, 1.13, 8.75], [7.53, 3.0, 2.56], [8.11, 8.9, 8.18], [3.36, 1.4, 0.66], [4.19, 9.34, 0.45], [1.47, 9.42, 1.32], [7.65, 6.52, 7.16], [10.75, 8.64, 4.64], [6.66, 5.26, 1.07], [6.58, 10.26, 6.42], [8.2, 0.56, 7.92], [9.73, 0.17, 4.03], [6.76, 5.47, 3.55], [4.56, 3.82, 2.84], [0.11, 1.6, 2.05], [9.24, 6.35, 0.91], [9.92, 6.23, 3.85], [0.84, 6.93, 0.57], [4.93, 2.51, 7.29], [7.72, 4.85, 9.52], [2.79, 9.83, 9.57], [3.59, 10.62, 2.66], [1.25, 7.04, 3.15], [6.23, 10.86, 0.58], [5.25, 7.93, 6.31], [5.38, 1.53, 4.35], [7.48, 10.13, 2.51], [1.76, 4.72, 2.04], [2.48, 2.07, 3.07], [1.99, 7.05, 6.19], [4.19, 6.12, 4.47], [2.8, 4.3, 8.97], [5.95, 2.54, 9.98], [9.8, 3.9, 3.27], [9.89, 8.42, 2.37], [7.98, 2.91, 7.58], [0.22, 0.81, 7.02], [10.29, 0.77, 9.39], [9.12, 9.96, 6.06], [9.58, 4.3, 6.21], [8.75, 1.03, 1.16], [3.7, 5.32, 6.9], [4.23, 4.62, 0.49], [8.7, 9.6, 0.19], [1.21, 3.3, 10.74], [8.18, 2.43, 4.97], [0.49, 8.76, 9.75], [2.7, 1.96, 5.59], [9.18, 7.11, 9.55], [3.21, 6.9, 1.39], [9.94, 3.22, 9.48], [3.94, 10.37, 6.22], [1.03, 0.52, 10.92], [0.89, 3.11, 7.94], [1.01, 9.48, 7.24], [5.07, 5.72, 9.09], [1.85, 4.77, 5.06], [2.7, 6.96, 9.01], [6.73, 4.36, 5.77], [5.29, 9.75, 4.26]], "Si": [[2.96, 5.9, 5.52], [1.74, 6.3, 1.78], [3.61, 5.71, 8.51], [1.14, 4.05, 9.28], [1.57, 1.88, 4.4], [8.11, 3.58, 6.12], [10.78, 7.56, 3.45], [8.71, 7.4, 7.98], [5.25, 9.47, 5.9], [7.98, 10.15, 7.2], [7.82, 10.72, 0.97]], "Zr": [[6.18, 3.27, 3.96], [5.03, 5.88, 2.24], [3.0, 2.59, 7.5], [6.46, 6.53, 5.51], [0.97, 7.56, 7.85], [8.69, 9.37, 3.97], [10.51, 1.97, 0.09]]}}, "density": {"method": "The volume that VASP's r²SCAN+rVV10 gave after the learned potential's quench.", "known_error": "It was 4% from the measured density (root mean square) in 45 oxide glasses and dense films.", "g_per_cm3": 6.08}, "thermal_conductivity": {"method": "Calculated by the harmonic theory of Allen and Feldman, in r²SCAN+rVV10 without spin, by our plane-wave PAW DFT code. That relaxed the cell's atoms again at its volume, to 0.003 eV/Å, and found its force constants by perturbation theory, at 500 eV and Γ. They were interpolated to 4×4×4 wavevectors, with the long-ranged forces of the Born charges. A mode's diffusivity sums its couplings to the others by the heat flux, and we gave that sum's delta function a Gaussian's standard deviation of 1.2 meV, which is four spacings of the lower half of the modes. The modes have Bose–Einstein statistics, and the structure is frozen at every temperature. Anharmonicity, the long free paths of sound waves, any electrons' heat and a film's interfaces are left out.", "known_error": "It usually reads low, and it failed its check on films. For about 55 bulk oxide glasses at room temperature, it gave a median 0.8 of the measured value, and 0.65 to 1.1 for eight in ten. About a quarter of those were measured as diffusivities, which we multiplied by our own heat capacities. For 19 oxide and nitride films the median was 0.8 too, but that range was 0.5 to 1.6, and it predicted the changes between one laboratory's films no better than assuming none. In–Zn and In–Ga–Zn oxides read 0.45 to 0.75, and no oxide of Hf or Zr could be checked. Other temperatures are nearly unchecked, and the cold values can be much lower still, as Si₃N₄'s was at 100 K.", "at_300_k_w_per_m_k": 0.669, "along_x_y_and_z_at_300_k_w_per_m_k": [0.626, 0.705, 0.676], "by_temperature_w_per_m_k": {"100 K": 0.347, "150 K": 0.469, "200 K": 0.558, "250 K": 0.622, "300 K": 0.669, "400 K": 0.731, "500 K": 0.767, "600 K": 0.789}}, "dielectric_response": {"method": "Perturbation theory in r²SCAN+rVV10 by our DFT code, on a shifted 2×2×2 mesh, with the ions' part from the harmonic modes at Γ. One soft mode can dominate that part in a cell.", "known_error": "These weren't themselves checked against measurements. In 356 oxide cells both constants were a median 2% above those of a method in VASP, whose static constant erred by about 25% against measured oxides. That one was 1.6 to 1.8 times too high for five of nine films with much La or Zr, and only 0.4 to 0.6 of the four highest measured constants, those of Nb₂O₅, SrTa₂O₆, LaLuO₃ and a bismuth borate.", "electronic_dielectric_constant": 3.61, "static_dielectric_constant": 13.6, "mean_born_charges_e": {"Hf": 4.76, "O": -2.19, "Si": 3.48, "Zr": 4.88}}, "run_times": ["r²SCAN+rVV10 relaxation, perturbation theory with a field and Allen–Feldman sums in our DFT code (102 atoms): 683 s on 16 vCPUs (AMD EPYC)."]}